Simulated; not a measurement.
{"guest": "P", "face": "Ru(10-15)", "about": "P on the face and between the atoms under it. That bears on whether it gathers at the face of a growing film of Ru, or is buried in it. The face was cut from the crystal with a = 2.71, c = 4.28 Å. It has narrow (0001) terraces, between steps of both close-packed sorts.", "coverage": "1 P atom in the cell, or 1.0 on each nm²", "method": "Plane-wave PAW DFT in VASP 6.6.1, with its usual datasets at 450 eV. rev-vdW-DF2 made the structures, from the proposals of the learned potential PET-MAD. RPBE, BEEF-vdW and r²SCAN+rVV10 are single points on those, with all lengths scaled to each one's own lattice. The face is an ideal one, in a small cell with no other defect, and energies are electronic unless they say otherwise. The slab is Ru78, 9.6 Å thick with its lowest 21 atoms held, in a cell of 1.01 nm² by 23.3 Å. Its k-mesh is 2×3 shifted for structures and 3×4 shifted for energies, which are extrapolated from a Gaussian smearing of 0.2 eV, and have a dipole correction. The slab's runs have no spin, and each state was tested for a magnet from one start in rev-vdW-DF2. Against rev-vdW-DF2's, lengths are +0.9% in RPBE, +0.8% in BEEF-vdW, -0.3% in r²SCAN+rVV10. A depth is measured from the surface that a ball of radius 4 Å traces as it rolls over the film's nuclei. An atom is on the face where that is negative, shallow down to 2.15 Å, and deep from there to 4.3 Å.", "search": "PET-MAD relaxed 224 starts of the atom, on the face and under it, and found 15 minima that leave the other atoms on their sites. DFT relaxed the lowest few of each zone, and also started in up to three shallow holes where PET-MAD has no minimum. A zone's state is the lowest that ended there. Any structure in which whole planes of the film had slid was set aside, even if lower, since these values are for the unfaulted film. PET-MAD then tried 96 bands between near minima, and 48 pushes of the atom. A top is the highest saddle that DFT converged on the lowest route that was found between two states, and was followed down on both sides. A route may begin at any site on the face whose depth is less than −0.8 Å, since moves along the face are taken to be easier. A lower state or route may exist, and a hop this near the face needn't have the bulk's barrier.", "known_errors": ["Our check against measurements, mostly quoted ones, had only lone atoms in pure metals, with no halogen and only two on a lattice site. It added the interstitials' zero-point energies. For the deepest H's energy against the enthalpy of solution in the bulk, in 14 cases (H), rev-vdW-DF2 was off by a mean 0.11 eV (24% of their mean size), and by 21% in the changes between them, which met our mark. The first figure is 42% in RPBE, 52% in BEEF-vdW and 23% in r²SCAN+rVV10. For the face's state against the deepest, beside the enthalpy of segregation, in 15 cases (C, S, Si and H), rev-vdW-DF2 was off by a mean 0.29 eV (23% of their mean size), and by 56% in the changes between them, which missed our mark. The first figure is 25% in RPBE, 25% in BEEF-vdW and 30% in r²SCAN+rVV10. Those on a lattice site were off by 0.70 eV (50%) and 0.75 eV (79%), against measurements that we had marked beforehand as weak.", "For the barriers against measured ones, most of which are of diffusion in the bulk and were set beside the inner hop's, in 15 cases (C, H, N and O), rev-vdW-DF2 was off by a mean 0.24 eV (18% of their mean size), and by 34% in the changes between them, which missed our mark. The first figure is 17% in RPBE, 19% in BEEF-vdW and 19% in r²SCAN+rVV10.", "In random samples, the differences between a case's states and tops moved by a mean 0.01 eV (1% of their mean size) and at most 0.10 eV, in 174 cases, with two more k-points each way in rev-vdW-DF2. Lone atoms' formation energies then moved by a mean 0.01 eV (1% of their mean size) and at most 0.14 eV, in 171 cases. The Bader charges' grid wasn't tested.", "Our DFT code, a second code with its own datasets, differed on the energies between states and tops by a mean 0.02 eV (1% of their mean size) and at most 0.14 eV, in 122 cases, and in r²SCAN+rVV10 by a mean 0.02 eV (1% of their mean size) and at most 0.15 eV, in 122 cases. It didn't repeat the formation energies.", "On lattice sites, a larger slab moved those differences in rev-vdW-DF2 by a mean 0.11 eV (13% of their mean size) and at most 0.53 eV, in 18 cases, and the formation energies by a mean 0.09 eV (5% of their mean size) and at most 0.59 eV, in 20 cases.", "Between the atoms, a larger slab moved those differences in rev-vdW-DF2 by a mean 0.08 eV (4% of their mean size) and at most 0.37 eV, in 9 cases, and the formation energies by a mean 0.05 eV (4% of their mean size) and at most 0.20 eV, in 9 cases.", "With three times the starts, on the same potential, 1 of 119 states and 1 of 15 tops were new or over 0.05 eV lower."], "states": {"on the face": {"formation_energy_eV": {"from": "PH3 less 3/2 H2, in the gas", "rev-vdW-DF2": -3.01, "RPBE": -2.47, "BEEF-vdW": -2.74, "r²SCAN+rVV10": -3.09, "range": "0.62 eV, 22% of their mean size", "signs": "agree"}, "in_rev-vdW-DF2": {"depth_Å": -1.5, "height_over_the_clean_face's_outermost_atoms_Å": 0.35, "nearest_neighbours_Å": {"Ru": [2.36, 2.36, 2.52, 2.52, 2.57]}, "bader_charge_e": -0.24, "largest_move_of_a_film_atom_Å": 0.1, "strain_energy_of_the_film_without_its_guests_on_the_structures_mesh_eV": 0.19, "wavenumbers_cm-1": "190 235 298", "it_and_its_neighbours_Å": "P 0.00 0.00 0.35; Ru -0.30 1.39 -1.53; Ru 0.01 -1.42 -1.53; Ru 2.21 -1.12 -0.11; Ru 1.92 1.57 -0.11; Ru -2.35 -0.25 -0.65"}}, "shallow": "No minimum was found that leaves the other atoms on their sites. DFT's starts there ended 4 with one of the film's atoms moved by over 1.5 Å. The lowest structure at that depth, with one of the film's atoms moved by over 1.5 Å, lies +2.10 eV from the state on the face, in rev-vdW-DF2 on the structures' mesh.", "deep": {"formation_energy_eV": {"from": "PH3 less 3/2 H2, in the gas", "rev-vdW-DF2": 3.33, "RPBE": 3.4, "BEEF-vdW": 3.02, "r²SCAN+rVV10": 3.43, "range": "0.41 eV, 12% of their mean size", "signs": "agree"}, "energy_over_that_on_the_face_eV": {"rev-vdW-DF2": 6.34, "RPBE": 5.87, "BEEF-vdW": 5.76, "r²SCAN+rVV10": 6.51, "range": "0.75 eV, 12% of their mean size", "signs": "agree"}, "in_rev-vdW-DF2": {"depth_Å": 3.22, "height_over_the_clean_face's_outermost_atoms_Å": -4.18, "nearest_neighbours_Å": {"Ru": [2.12, 2.13, 2.14, 2.17, 2.17, 2.17]}, "bader_charge_e": 0.2, "largest_move_of_a_film_atom_Å": 0.36, "strain_energy_of_the_film_without_its_guests_on_the_structures_mesh_eV": 3.18, "wavenumbers_cm-1": "449 506 514", "it_and_its_neighbours_Å": "P 0.00 0.00 -4.18; Ru -0.29 -1.62 -2.83; Ru -0.63 1.52 -2.83; Ru 2.09 0.23 -3.81; Ru 0.26 1.53 -5.69; Ru 0.59 -1.44 -5.69; Ru -2.06 -0.22 -4.85"}}}, "barriers": {"rates": "By transition-state theory for one atom, at kT/h over the highest in free energy of the top and the two states, with no tunnelling or count of equivalent paths. Only that atom vibrates, harmonically and as in rev-vdW-DF2, with modes under 50 cm⁻¹ raised to that. At a top it has the two modes across its own motion.", "°C": [200, 300, 400], "from the face to the deep state": {"route": "PET-MAD's route has 8 saddles, of which DFT tried the highest 2. DFT tried the tops of 3 routes.", "inward": {"barrier_eV": {"rev-vdW-DF2": 6.36, "RPBE": 5.89, "BEEF-vdW": 5.8, "r²SCAN+rVV10": 6.53, "range": "0.73 eV, 12% of their mean size"}, "rev-vdW-DF2_zero_point_change_to_the_top_eV": 0.02, "rev-vdW-DF2_prefactor_at_300_°C_per_s": "2.1e+12", "log10_rate_constant_per_s": {"rev-vdW-DF2": [-55.6, -43.8, -35.5], "RPBE": [-50.6, -39.7, -32.0], "BEEF-vdW": [-49.6, -38.8, -31.2], "r²SCAN+rVV10": [-57.4, -45.3, -36.7], "range": [7.8, 6.5, 5.5]}}, "outward": {"no_single_barrier_or_rate": "In rev-vdW-DF2 on the structures' mesh, the route passes a minimum 2.09 eV under this state, at a depth of 1.1 Å, from which it has to climb 1.41 eV. That minimum would hold the atom, and the top's height wouldn't give the time that this way takes.", "top_over_this_state_eV": {"rev-vdW-DF2": 0.02, "RPBE": 0.02, "BEEF-vdW": 0.04, "r²SCAN+rVV10": 0.02, "range": "0.02 eV, of values near zero"}}, "top_in_rev-vdW-DF2": {"depth_Å": 3.23, "height_over_the_clean_face's_outermost_atoms_Å": -4.14, "nearest_neighbours_Å": {"Ru": [2.11, 2.12, 2.12, 2.22, 2.22, 2.25]}, "bader_charge_e": 0.19, "largest_move_of_a_film_atom_Å": 0.45, "strain_energy_of_the_film_without_its_guests_on_the_structures_mesh_eV": 3.48, "wavenumbers_cm-1": "491 501", "it_and_its_neighbours_Å": "P 0.00 0.00 -4.14; Ru -1.92 -0.21 -4.99; Ru 0.17 -1.61 -2.77; Ru -0.18 1.61 -2.77; Ru 0.83 -1.37 -5.67; Ru 0.51 1.51 -5.67; Ru 2.21 0.24 -3.78"}, "minima_on_its_two_sides_in_rev-vdW-DF2": {"outer": {"is": "deep", "depth_Å": 3.12, "eV_against_the_top_on_the_structures_mesh": -0.02}, "inner": {"is": "deep", "depth_Å": 3.23, "eV_against_the_top_on_the_structures_mesh": -0.06}}}}, "doubts": ["Some of these results are doubtful; see the notes after them."], "notes_on_the_results": {"doubts": ["The deep state isn't the lowest that was found. A structure with one of the film's atoms moved by over 1.5 Å lies 2.81 eV lower, in rev-vdW-DF2 on the structures' mesh, and such structures weren't sought for themselves.", "The top before the deep state isn't on PET-MAD's lowest route, which gave none in DFT, so it may be too high. Its highest saddle lay under one of the two states.", "The top before the deep state may be too high, as another route couldn't be settled in DFT. The search hadn't ended after 77 DFT calculations."]}, "run_times": ["rev-vdW-DF2 single points on a crystal at several volumes in VASP (2 atoms): 370 s on 16 vCPUs (AMD EPYC).", "RPBE single points on a crystal at several volumes in VASP (2 atoms): 45 s on 16 vCPUs (AMD EPYC).", "BEEF-vdW single points on a crystal at several volumes in VASP (2 atoms): 384 s on 16 vCPUs (AMD EPYC).", "r²SCAN+rVV10 single points on a crystal at several volumes in VASP (2 atoms): 132 s on 16 vCPUs (AMD EPYC).", "a search with the learned potential PET-MAD, 5 runs (78 to 79 atoms): 29 to 11,862 s each on 16 vCPUs (AMD EPYC, Intel Xeon).", "rev-vdW-DF2 relaxation of a slab in VASP, with the learned potential PET-MAD choosing the steps, 12 runs (78 to 79 atoms): 1,450 to 5,708 s each on 16 vCPUs (AMD EPYC, Intel Xeon).", "rev-vdW-DF2 single point on a slab in VASP, with Bader's charges by critic2, 5 runs (78 to 79 atoms): 1,188 to 2,217 s each on 16 vCPUs (AMD EPYC, Intel Xeon).", "RPBE, BEEF-vdW and r²SCAN+rVV10 single points on a slab in VASP, 4 runs (78 to 79 atoms): 6,761 to 10,495 s each on 16 vCPUs (AMD EPYC, Intel Xeon).", "rev-vdW-DF2 test for spin in VASP (78 atoms): 2,540 s on 16 vCPUs (AMD EPYC).", "rev-vdW-DF2 test for spin, force constants of a guest, and single point without it in VASP, 3 runs (79 atoms): 5,503 to 9,011 s each on 16 vCPUs (AMD EPYC, Intel Xeon).", "rev-vdW-DF2 search for a saddle in VASP, with the learned potential PET-MAD choosing the steps, 5 runs (79 atoms): 2,561 to 4,966 s each on 16 vCPUs (AMD EPYC, Intel Xeon).", "rev-vdW-DF2 relaxations from a saddle's two sides in VASP, with the learned potential PET-MAD choosing the steps, 2 runs (79 atoms): 6,559 to 6,620 s each on 16 vCPUs (AMD EPYC).", "rev-vdW-DF2 band between two minima in VASP, with the learned potential PET-MAD choosing the steps, 2 runs (79 atoms): 6,163 to 29,298 s each on 32 vCPUs (AMD EPYC).", "rev-vdW-DF2 relaxation of a molecule, and its single points in four functionals, in VASP, 2 runs (2 to 4 atoms): 132 to 197 s each on 16 vCPUs (AMD EPYC)."]}